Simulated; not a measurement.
{"material": "amorphous SiO₂/largely crystalline HfO₂ with an oxide layer of 75% Gd and 25% Zr", "family": "dipole layers between amorphous silica and largely crystalline hafnia", "design": {"dopant": "Zr", "codopant": "Gd", "share": 75}, "added_cations_1e14_per_cm2": {"Gd": 5.44, "Zr": 1.81}, "method": "Learned potentials made this structure. NEP89 quenched the two films, and PET-MAD relaxed them, and then, with every mass set to 25 u, melted the middle of the stack at 5000 K, held it at 3200 K for 4.5 ps, cooled it to 1400 K in 9 ps and then to 100 K, and relaxed it. r²SCAN in VASP at 420 eV (PAW, Γ point, dipole correction) then relaxed it for up to 12 steps, towards 0.12 eV/Å. Atoms tagged 0 stayed where the potentials put them, and those tagged 2 moved as one body. A threshold shift is the vacuum step of a blank, which is the same stack with a layer of HfO₂, less this stack's. The learned potential is poor for open 4f shells, so it melted Y in place of Gd, and only the DFT relaxation tells the two apart. There Gd is trivalent, with its 4f electrons held in the core, so their levels are left out of the gap. Our DFT code has no PAW file of Eu, Gd or Yb with 4f in the core, so VASP calculated these cells. The undoped ones are our DFT code's.", "check_against_measurements": "This method missed its check: for six elements, differences between mean shifts were 0.32 V off, where 0.25 was allowed and predicting no change gives 0.44. That supports a large change's direction, and not its size. The other quantities are unchecked. Measured with Gd alone, in other stacks: about −0.35 V from a cap of unknown dose, though +0.11 V without the gate's silicon overlayer (Caraveo-Frescas et al., Applied Physics Letters, 2012). No measured shift was compared for Zr.", "limits": "There is no silicon channel, gate metal or fixed charge, and the layer was put at the interface by hand. The potentials have no explicit long-range electrostatics. PET-MAD's energies favour large dipoles more than r²SCAN's do, so it probably exaggerates differences between layers. The slab's free faces can set its gap. The melt's height is fixed by an assumed volume for each oxide, which the added thickness mostly repeats.", "note": "This is one small glass. Its step scatters from glass to glass by 0.6 to 1.2 V, depending on the layer, so only the mean of many is a prediction. A state's shares are of its weight inside VASP's PAW spheres, and another division would give other shares.", "zero_of_the_shifts": "The blank only adds HfO₂ to HfO₂, which should shift nothing, yet its vacuum step lies 0.26 ± 0.05 V from that of the stack with no layer, for an unknown cause. So the zero of these shifts is unsure by about that much, and those from the blank were mostly more negative than the measured ones. This layer's mean shift is negative from the blank and positive from the stack with no layer, so the calculation doesn't show which way it moves a threshold.", "threshold_shift_of_all_cells_V": {"mean": -0.244, "standard_error": 0.07, "cells": 128, "mean_from_the_stack_with_no_layer": 0.021}, "r2SCAN": {"vacuum_step_hafnia_less_silica_eV": -0.448, "slab_gap_eV": 3.711, "highest_filled_state_shares": {"Si": 0.0, "O": 0.94, "Hf": 0.05, "Gd": 0.01, "Zr": 0.0}, "lowest_empty_state_shares": {"Si": 0.03, "O": 0.19, "Hf": 0.04, "Gd": 0.04, "Zr": 0.71}, "threshold_shift_V": -1.485, "largest_force_left_eV_per_angstrom": 0.139, "dopants": {"Gd": {"effective_coordination_number": 5.58, "oxygen_bond_angstrom": 2.317, "share_of_its_oxygens_on_Si": 0.39, "share_of_its_oxygens_on_Hf": 0.68}, "Zr": {"effective_coordination_number": 4.65, "oxygen_bond_angstrom": 2.061, "share_of_its_oxygens_on_Si": 0.33, "share_of_its_oxygens_on_Hf": 0.56}}, "Si_O_Si_bridges": 41, "oxygens_on_one_Si": 13, "O_O_bonds": 0}, "structure_from_the_learned_potentials": {"cell_angstrom": [10.5, 10.5, 29.0], "elements": "Si O O O O Si Si O O O Si O Si O O Si Si O Si Si O O O O O O O Si O O Si O O O O O O O Si O Si Si O O Si O Si O O O O Si O O O O Si O O O Si O O Si O O Si O O Si Si Si O Hf Hf O O O O O O O O Hf O Hf O O O O O Hf O Hf O Hf O O O O O Hf Hf O O Hf Hf O O O O O Hf Hf O O O O Hf Hf O O O O Hf Hf O O O O Hf Hf O O Hf Hf O Hf Hf O O O Hf O Gd Gd O O Zr Gd Gd O O O Gd O O Gd O O O O O Zr O", "tags": "000001011011011100101010101100101100001101100101011011011110000110100100221222121111112221212121122121112212111222111122122112111222222112212211111111111111111111111", "positions_angstrom": [[2.89, 8.423, 5.734], [7.888, 6.806, 6.082], [8.286, 2.009, 7.061], [9.665, 8.575, 5.586], [4.387, 8.602, 5.159], [9.078, 1.743, 12.578], [6.776, 9.222, 8.616], [4.206, 3.338, 9.839], [1.464, 6.996, 12.068], [8.072, 8.752, 7.752], [1.036, 1.758, 14.417], [0.795, 4.684, 13.003], [1.938, 3.24, 6.801], [7.334, 10.454, 9.51], [8.107, 8.254, 11.646], [9.08, 5.012, 9.791], [1.843, 8.073, 8.275], [3.144, 2.26, 6.322], [9.132, 9.213, 12.444], [1.388, 6.0, 6.276], [6.207, 1.886, 10.575], [4.971, 0.527, 5.569], [2.716, 9.153, 12.282], [1.742, 9.541, 5.377], [10.294, 5.786, 10.591], [8.966, 5.626, 8.271], [0.046, 9.22, 11.646], [7.206, 5.078, 16.206], [0.643, 9.047, 7.734], [0.4, 2.81, 6.497], [0.064, 2.222, 9.87], [2.182, 4.626, 6.038], [7.816, 4.984, 10.784], [8.142, 2.934, 12.971], [7.006, 9.18, 5.324], [5.868, 2.868, 6.013], [1.496, 6.551, 7.808], [10.315, 5.756, 5.978], [1.538, 8.505, 11.445], [6.314, 8.07, 9.68], [8.16, 8.385, 6.158], [6.842, 0.433, 10.97], [8.134, 0.341, 12.138], [10.125, 0.452, 6.106], [8.85, 5.644, 6.647], [1.63, 2.261, 10.4], [0.329, 9.528, 6.196], [1.932, 8.313, 9.86], [4.987, 1.571, 8.073], [9.808, 3.582, 9.48], [7.71, 5.484, 14.648], [9.874, 1.693, 7.078], [9.832, 1.723, 11.181], [5.924, 9.742, 11.611], [2.157, 7.042, 5.299], [5.762, 7.125, 12.218], [6.513, 8.181, 11.289], [2.305, 4.709, 10.932], [1.47, 0.528, 15.415], [5.635, 9.435, 7.489], [4.702, 1.822, 6.48], [6.578, 3.609, 8.375], [3.113, 8.473, 7.351], [0.97, 5.532, 11.64], [0.652, 2.978, 15.392], [1.97, 3.516, 8.386], [2.584, 3.464, 9.866], [10.328, 1.296, 8.563], [8.047, 4.34, 6.183], [5.541, 2.611, 9.218], [7.188, 3.207, 6.905], [5.518, 9.542, 5.876], [3.443, 2.164, 22.014], [10.442, 0.694, 23.407], [1.238, 7.068, 17.341], [6.938, 2.163, 22.018], [5.187, 4.651, 23.783], [5.193, 7.092, 23.834], [5.188, 8.815, 20.108], [5.194, 9.9, 23.78], [8.854, 0.779, 19.72], [1.57, 5.634, 15.987], [7.038, 0.928, 18.007], [3.366, 10.045, 19.728], [9.798, 6.742, 16.664], [10.348, 4.699, 19.758], [10.439, 4.692, 21.826], [10.437, 7.415, 22.021], [10.448, 9.943, 21.822], [6.776, 3.436, 18.272], [1.695, 9.898, 23.777], [3.662, 5.546, 15.924], [3.44, 4.692, 21.828], [3.58, 4.671, 19.599], [10.44, 2.166, 22.02], [6.866, 4.771, 19.729], [1.682, 8.867, 20.233], [3.441, 7.413, 22.024], [8.688, 4.651, 23.782], [8.747, 8.739, 20.154], [6.945, 7.411, 22.015], [3.156, 9.675, 16.085], [8.768, 7.385, 18.411], [5.254, 5.966, 19.609], [1.695, 1.839, 23.83], [3.443, 0.693, 23.405], [5.272, 2.105, 17.9], [8.686, 7.096, 23.841], [7.15, 8.674, 18.162], [7.243, 6.167, 17.487], [0.431, 6.444, 19.05], [3.447, 9.938, 21.823], [6.941, 5.945, 23.41], [8.689, 3.281, 22.309], [5.144, 3.504, 20.232], [3.533, 9.08, 17.968], [5.879, 2.147, 15.887], [10.416, 3.5, 18.173], [6.94, 0.696, 23.409], [8.69, 8.531, 22.306], [4.952, 0.786, 19.407], [1.688, 4.648, 23.782], [8.694, 9.904, 23.774], [8.542, 5.942, 19.78], [8.629, 2.279, 18.218], [1.69, 8.529, 22.306], [5.571, 4.988, 16.095], [1.701, 0.698, 19.108], [3.573, 3.376, 18.075], [5.188, 1.844, 23.836], [5.19, 3.283, 22.308], [5.194, 8.529, 22.307], [1.684, 7.09, 23.836], [6.941, 9.941, 21.825], [10.436, 5.944, 23.412], [7.014, 10.119, 19.583], [1.731, 3.912, 20.162], [1.691, 3.281, 22.306], [3.438, 5.943, 23.413], [3.202, 6.158, 17.95], [8.688, 1.844, 23.836], [6.942, 4.689, 21.827], [0.004, 10.053, 19.654], [8.647, 3.433, 20.129], [1.558, 2.224, 17.439], [10.043, 4.893, 15.293], [1.475, 8.584, 15.992], [4.292, 10.206, 14.49], [3.009, 4.045, 13.251], [10.117, 9.782, 15.939], [6.838, 4.647, 12.741], [9.191, 9.139, 14.008], [10.128, 1.251, 13.709], [4.119, 7.709, 15.746], [4.14, 8.06, 13.459], [2.269, 2.075, 13.421], [3.58, 5.88, 13.854], [5.202, 7.554, 18.153], [8.379, 3.942, 16.472], [10.276, 8.863, 18.017], [3.332, 3.607, 15.206], [4.879, 3.298, 13.062], [3.649, 1.115, 16.699], [4.448, 1.802, 14.759], [9.932, 1.052, 17.232]]}, "structure_after_r2SCAN": {"cell_angstrom": [10.5, 10.5, 29.0], "elements": "Si O O O O Si Si O O O Si O Si O O Si Si O Si Si O O O O O O O Si O O Si O O O O O O O Si O Si Si O O Si O Si O O O O Si O O O O Si O O O Si O O Si O O Si O O Si Si Si O Hf Hf O O O O O O O O Hf O Hf O O O O O Hf O Hf O Hf O O O O O Hf Hf O O Hf Hf O O O O O Hf Hf O O O O Hf Hf O O O O Hf Hf O O O O Hf Hf O O Hf Hf O Hf Hf O O O Hf O Gd Gd O O Zr Gd Gd O O O Gd O O Gd O O O O O Zr O", "tags": "000001011011011100101010101100101100001101100101011011011110000110100100221222121111112221212121122121112212111222111122122112111222222112212211111111111111111111111", "positions_angstrom": [[2.89, 8.423, 5.734], [7.888, 6.806, 6.082], [8.286, 2.009, 7.061], [9.665, 8.575, 5.586], [4.387, 8.602, 5.159], [9.038, 1.783, 12.532], [6.776, 9.222, 8.616], [4.204, 3.369, 9.816], [1.513, 7.1, 11.986], [8.072, 8.752, 7.752], [1.068, 1.944, 14.223], [0.794, 4.83, 12.901], [1.938, 3.24, 6.801], [7.314, 10.461, 9.497], [8.141, 8.277, 11.531], [9.095, 5.048, 9.783], [1.843, 8.073, 8.275], [3.144, 2.26, 6.322], [9.144, 9.256, 12.326], [1.388, 6.0, 6.276], [6.166, 1.872, 10.571], [4.971, 0.527, 5.569], [2.697, 9.316, 12.237], [1.742, 9.541, 5.377], [10.278, 5.916, 10.524], [8.966, 5.626, 8.271], [0.049, 9.296, 11.518], [7.326, 5.311, 15.976], [0.643, 9.047, 7.734], [0.4, 2.81, 6.497], [0.077, 2.241, 9.863], [2.182, 4.626, 6.038], [7.821, 5.023, 10.744], [8.082, 2.961, 12.891], [7.006, 9.18, 5.324], [5.868, 2.868, 6.013], [1.496, 6.551, 7.808], [10.315, 5.756, 5.978], [1.561, 8.623, 11.394], [6.301, 8.047, 9.636], [8.16, 8.385, 6.158], [6.815, 0.429, 10.957], [8.117, 0.361, 12.088], [10.125, 0.452, 6.106], [8.85, 5.644, 6.647], [1.637, 2.287, 10.398], [0.329, 9.528, 6.196], [1.991, 8.367, 9.83], [4.987, 1.571, 8.073], [9.864, 3.632, 9.499], [7.872, 5.764, 14.451], [9.874, 1.693, 7.078], [9.811, 1.732, 11.146], [5.926, 9.705, 11.584], [2.157, 7.042, 5.299], [5.82, 7.09, 12.16], [6.548, 8.155, 11.234], [2.287, 4.793, 10.839], [1.585, 0.795, 15.266], [5.635, 9.435, 7.489], [4.702, 1.822, 6.48], [6.578, 3.609, 8.375], [3.113, 8.473, 7.351], [0.975, 5.66, 11.537], [0.665, 3.18, 15.152], [1.97, 3.516, 8.386], [2.586, 3.49, 9.858], [10.328, 1.296, 8.563], [8.047, 4.34, 6.183], [5.53, 2.62, 9.219], [7.188, 3.207, 6.905], [5.518, 9.542, 5.876], [3.565, 2.537, 21.629], [10.564, 1.066, 23.022], [1.417, 7.414, 17.103], [7.06, 2.536, 21.634], [5.31, 5.024, 23.399], [5.315, 7.465, 23.45], [5.333, 9.181, 19.74], [5.316, 10.273, 23.395], [8.892, 1.141, 19.485], [1.698, 5.853, 15.87], [7.193, 1.256, 17.646], [3.467, 10.415, 19.399], [9.942, 7.092, 16.417], [10.481, 5.043, 19.401], [10.561, 5.064, 21.442], [10.559, 7.788, 21.637], [10.57, 10.315, 21.438], [6.889, 3.74, 17.976], [1.817, 10.27, 23.393], [3.745, 5.57, 15.89], [3.562, 5.065, 21.443], [3.728, 5.044, 19.294], [10.562, 2.539, 21.636], [6.999, 5.14, 19.36], [1.78, 9.268, 19.87], [3.563, 7.785, 21.639], [8.81, 5.024, 23.397], [8.869, 9.11, 19.785], [7.067, 7.783, 21.63], [3.219, 9.946, 15.846], [8.924, 7.718, 18.133], [5.392, 6.313, 19.285], [1.817, 2.212, 23.445], [3.565, 1.066, 23.02], [5.441, 2.4, 17.539], [8.809, 7.468, 23.457], [7.326, 9.002, 17.795], [7.379, 6.387, 17.259], [0.564, 6.787, 18.766], [3.569, 10.31, 21.438], [7.063, 6.318, 23.026], [8.811, 3.654, 21.924], [5.254, 3.858, 19.864], [3.5, 9.334, 17.706], [6.007, 2.398, 15.533], [10.488, 3.897, 17.777], [7.062, 1.068, 23.024], [8.812, 8.904, 21.922], [5.085, 1.117, 19.035], [1.81, 5.02, 23.398], [8.817, 10.277, 23.39], [8.69, 6.278, 19.478], [8.753, 2.614, 17.967], [1.812, 8.901, 21.921], [5.71, 5.212, 15.78], [1.883, 1.125, 18.876], [3.815, 3.913, 17.59], [5.31, 2.217, 23.452], [5.312, 3.656, 21.924], [5.316, 8.902, 21.923], [1.806, 7.462, 23.451], [7.063, 10.314, 21.441], [10.558, 6.316, 23.027], [7.146, 10.445, 19.236], [1.867, 4.206, 19.739], [1.813, 3.654, 21.922], [3.56, 6.316, 23.029], [3.294, 6.492, 17.764], [8.811, 2.216, 23.451], [7.064, 5.061, 21.442], [0.119, 10.503, 19.259], [8.786, 3.788, 19.76], [1.733, 2.62, 17.185], [10.158, 5.168, 15.129], [1.577, 8.823, 15.625], [4.389, 10.406, 14.278], [2.989, 4.235, 13.144], [10.196, 10.027, 15.702], [6.814, 4.786, 12.716], [9.208, 9.172, 13.88], [10.13, 1.312, 13.648], [4.224, 7.938, 15.602], [4.193, 8.174, 13.371], [2.253, 2.251, 13.182], [3.633, 5.995, 13.804], [5.324, 7.902, 17.796], [8.456, 4.128, 16.198], [10.485, 9.151, 17.747], [3.336, 3.703, 15.059], [4.839, 3.45, 12.871], [3.803, 1.366, 16.464], [4.53, 1.978, 14.481], [10.17, 1.262, 17.253]]}, "run_times": ["melt and quench of 2 cells with the learned potential PET-MAD, 64 runs (165 atoms): 2,067 to 12,737 s each on 4 vCPUs (AMD EPYC, Intel Xeon).", "r²SCAN relaxation in VASP, 128 runs (165 atoms): 1,001 to 4,158 s each on 16 vCPUs (AMD EPYC, Intel Xeon).", "HSE06 single point in VASP, 4 runs (165 atoms): 1,374 to 1,859 s each on 16 vCPUs (AMD EPYC, Intel Xeon)."]}